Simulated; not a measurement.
{"formula": "Ca2N2S", "space_group": "C2/c", "property": "phonon spectrum", "method": {"name": "harmonic phonons by finite displacements in r²SCAN", "program": "The DFT code for the forces and phonopy 4.13 for the dynamical matrices, with our own scripts for the force constants, their interpolation and the sums", "known_error": "In our tests of r²SCAN on magnetic insulators, mostly with a U, the highest optical frequency at Γ, without any longitudinal shift, was typically 1% from the measured one and at worst 35% (17 crystals), and the entropy, which lacks the spins' part, up to 22% too low (4). Those tests had phonopy's usual interpolation, and not this one, which hasn't been tested against measurement. It's least sure for the softest sound waves, which it can make too stiff or too soft, and so for the displacements, above all in layers, chains or molecules."}, "notes": ["The force constants are from frozen waves at 8 distinct wavevectors, on a superlattice that is at least 7 Å across. One further wave was calculated apart, and the interpolation doesn't use it.", "Its magnetic state has less symmetry than its space group, as has any distortion that comes with it, which can split modes, and where it makes two kinds of one named point, the softer is listed.", "On a superlattice under 10 Å across the displacements may be off by 5% or more, since it has few of the long waves on which they rest.", "The sums over the modes are given whether or not the crystal survives to each temperature, and leave out anharmonicity, thermal expansion and the spins' part.", "An instability between the calculated wavevectors could be missed, as could a weak one to a uniform strain.", "The Debye temperature is that of a Debye spectrum with the same mean frequency, and can lie far from the usual one, which rests on the sound waves.", "Wavevectors q are in the reciprocal axes of the conventional cell.", "The remaining notes are on the crystal's structure and ground state.", "r²SCAN can choose the wrong magnetic order, or give one to a crystal that really has none."], "caution": "Some of these results are doubtful; see the notes after them.", "structure": {"cell": {"a": 13.228, "b": 3.955, "c": 6.819, "beta": 103.33}, "sites": [["Ca", "8f", 0.1297, 0.2848, 0.1379], ["N", "8f", 0.2276, 0.1404, 0.5407], ["S", "4e", 0, 0.7678, 0.25]], "relaxed_in": "r²SCAN", "starting_structure": "a calculated one from the Alexandria database"}, "values": {"has_imaginary_modes": false, "highest_frequency_cm-1": 1545, "optical_frequencies_at_gamma_cm-1": [104, 113, 132, 133, 146, 159, 176, 184, 194, 207, 218, 222, 222, 233, 246, 258, 261, 262, 273, 274, 282, 285, 305, 384, 388, 1515, 1545], "frequencies_at_zone_boundary_cm-1": {"q = (1, 0, 0)": [64, 99, 102, 109, 115, 118, 126, 146, 154, 161, 182, 187, 194, 203, 224, 230, 238, 242, 244, 259, 263, 277, 280, 282, 310, 344, 382, 429, 1513, 1540], "q = (0, 0, 1/2)": [73, 74, 99, 99, 131, 131, 141, 143, 153, 154, 181, 182, 206, 206, 228, 229, 244, 245, 252, 253, 274, 274, 283, 283, 322, 323, 392, 392, 1527, 1528], "q = (1, 0, 1/2)": [81, 82, 103, 103, 117, 117, 143, 143, 157, 157, 184, 185, 210, 211, 235, 236, 242, 244, 254, 255, 260, 261, 283, 283, 309, 310, 398, 398, 1524, 1525], "q = (1/2, 1/2, 0)": [93, 109, 115, 127, 133, 147, 159, 161, 176, 180, 189, 198, 206, 215, 225, 232, 236, 242, 250, 252, 259, 261, 265, 273, 290, 291, 376, 382, 1454, 1463], "q = (1/2, 1/2, 1/2)": [96, 101, 118, 121, 133, 138, 147, 150, 161, 189, 194, 207, 214, 219, 222, 226, 230, 244, 248, 257, 258, 262, 264, 276, 280, 296, 378, 383, 1458, 1460]}, "dispersion_cm-1": {"(ζ, 0, 0)": {"ζ = 0": [0, 0, 0, 104, 113, 132, 133, 146, 159, 176, 184, 195, 207, 218, 222, 222, 233, 246, 258, 261, 262, 273, 274, 282, 285, 305, 384, 388, 1515, 1545], "ζ = 1/2*": [38, 53, 86, 111, 114, 126, 128, 141, 166, 167, 173, 189, 206, 210, 229, 231, 235, 249, 253, 258, 261, 268, 276, 278, 299, 324, 385, 408, 1514, 1543], "ζ = 1": [64, 99, 102, 109, 115, 118, 126, 146, 154, 161, 182, 187, 194, 203, 224, 230, 238, 242, 244, 259, 263, 277, 280, 282, 310, 344, 382, 429, 1513, 1540]}, "(0, ζ, 0)": {"ζ = 0": [0, 0, 0, 104, 113, 132, 133, 146, 159, 176, 184, 195, 207, 218, 222, 222, 233, 246, 258, 261, 262, 273, 274, 282, 285, 305, 384, 388, 1515, 1545], "ζ = 1/2*": [92, 110, 116, 126, 133, 150, 155, 165, 174, 184, 187, 201, 206, 218, 222, 227, 233, 241, 250, 253, 261, 264, 266, 276, 287, 290, 377, 382, 1454, 1463], "ζ = 1": [64, 99, 102, 109, 115, 118, 126, 146, 154, 161, 182, 187, 194, 203, 224, 230, 238, 242, 244, 259, 263, 277, 280, 282, 310, 344, 382, 429, 1513, 1540]}, "(0, 0, ζ)": {"ζ = 0": [0, 0, 0, 104, 113, 132, 133, 146, 159, 176, 184, 195, 207, 218, 222, 222, 233, 246, 258, 261, 262, 273, 274, 282, 285, 305, 384, 388, 1515, 1545], "ζ = 1/4*": [44, 45, 72, 110, 112, 131, 139, 149, 154, 169, 185, 186, 202, 215, 224, 227, 238, 250, 250, 264, 267, 275, 276, 285, 304, 310, 385, 392, 1518, 1539], "ζ = 1/2": [73, 74, 99, 99, 131, 131, 141, 143, 153, 154, 181, 182, 206, 206, 228, 229, 244, 245, 252, 253, 274, 274, 283, 283, 322, 323, 392, 392, 1527, 1528]}}, "density_of_states": {"bin_width_cm-1": 100, "percent_of_modes": [7, 32, 45, 8, 0, 0, 0, 0, 0, 0, 0, 0, 0, 0, 4, 3]}, "mean_frequency_cm-1": 299, "mean_frequency_by_element_cm-1": {"Ca": 185, "N": 450, "S": 223}, "debye_temperature_of_the_mean_frequency_K": 573, "widest_gap_cm-1": 1025, "branch_groups": [{"branches": 26, "range_cm-1": [0, 344], "kinetic_energy_percent": {"Ca": 44, "N": 33, "S": 23}}, {"branches": 2, "range_cm-1": [376, 429], "kinetic_energy_percent": {"N": 73, "Ca": 26}}, {"branches": 2, "range_cm-1": [1454, 1545], "kinetic_energy_percent": {"N": 100}}], "zero_point_energy_meV_per_atom": 55.6, "vibrational_free_energy_meV_per_atom": {"50 K": 55, "100 K": 53, "200 K": 41, "298 K": 19, "600 K": -88, "1000 K": -286}, "vibrational_entropy_J_per_K_mol_atoms": {"50 K": 1.5, "100 K": 6.6, "200 K": 17.5, "298 K": 25.6, "600 K": 41.2, "1000 K": 53.4}, "isochoric_heat_capacity_J_per_K_mol_atoms": {"50 K": 3.8, "100 K": 11.7, "200 K": 18.9, "298 K": 21.2, "600 K": 23.3, "1000 K": 24.2}, "isochoric_specific_heat_at_298_K_J_per_g_K": 0.756, "mean_on_site_force_constant_N_per_m": {"Ca": 96, "N": 351, "S": 100}, "rms_displacement_along_one_axis_at_298_K_Å": {"Ca": 0.1, "N": 0.114, "S": 0.089}, "rms_displacement_along_one_axis_at_0_K_Å": {"Ca": 0.053, "N": 0.07, "S": 0.052}, "rms_displacement_by_axis_at_298_K_Å": {"Ca": {"a": 0.098, "b": 0.101, "c": 0.104}, "N": {"a": 0.111, "b": 0.113, "c": 0.115}, "S": {"a": 0.089, "b": 0.088, "c": 0.09}}}, "ground_state": {"method": "r²SCAN", "program": "dft", "energy_above_hull_meV_per_atom": 39, "magnetic_order": "antiferromagnetic"}, "notes_on_the_results": {"notes": ["For the interpolation, each force constant is shared among its pair's periodic images, with weights that fall as the seventh power of their distance, and the shares are then adjusted to meet Born and Huang's conditions of rotational invariance and zero stress. That leaves the modes at the superlattice's own wavevectors as they were calculated.", "Calculated apart, the lowest mode is 36 cm⁻¹ at q = (1/4, 0, −1/4), where the interpolation gives 33.", "No Born charges could be had, so the LO–TO splitting is left out near Γ, and the top of each band of modes may be too low. So may the highest frequency, and any gap between the bands may be too wide or not be real.", "The zone's boundary is listed only where a wave doubles the cell. The softest mode there has 74% of its kinetic energy on Ca and 20% on S. Ca moves furthest.", "The forces are those of its calculated antiferromagnetic order at 0 K.", "The dispersion's lines are in the reciprocal axes of the conventional cell, and run from Γ up to the wave that doubles the primitive cell. A point with * is interpolated, which is least sure for the lowest branches, and can make a real mode imaginary, or an imaginary one real. On a superlattice under 10 Å across, a low mode with * can be off by half or more, as one was in our test of HfVGe. The moments make some equivalent directions unlike. Each line is only one of those, and its indices don't say which. Without the LO–TO splitting, its longitudinal modes may be too low at ζ = 0, and any interpolated point is less sure.", "The remaining notes are on the crystal's structure and ground state.", "In its magnetic order, a distortion shifts atoms by up to 0.03 Å, which is averaged out in the structure that is given.", "Where a spin is spread over several atoms, as here, the gap in r²SCAN was typically about half of HSE06's in our tests."]}, "run_times": {"this_property": ["r²SCAN single point, 311 runs (spin-polarised): from 23 s (20 atoms, 192 k-points) to 8.6 min (160 atoms, 24 k-points) on 16 vCPUs, summing to 8.7 h.", "PBEsol single point (20 atoms, 36 k-points, spin-polarised): 32 s on 4 vCPUs (Intel Xeon).", "PBEsol relaxation, 3 runs (20 atoms, spin-polarised): from 27 s (72 k-points, 8 steps) to 56 s (280 k-points, 2 steps) on 16 vCPUs (Intel Xeon), summing to 1.9 min.", "PBEsol single point with band energies, 5 runs (20 atoms, 280 k-points, spin-polarised): from 79 s (bands at 75 k-points) to 3.5 min (bands at 204 k-points) on 16 vCPUs (Intel Xeon), summing to 11 min.", "phonopy, phonon spectrum and thermal properties from given force constants (10 atoms): 1 s on 4 vCPUs (AMD EPYC).", "phonopy, phonon spectrum and thermal properties from given force constants (10 atoms): 2 s on 1 vCPU (Intel Xeon).", "phonopy, phonon density of states from given force constants (10 atoms): 1 s on 1 vCPU (Intel Xeon).", "phonopy, phonon dispersion from given force constants (10 atoms): 1 s on 1 vCPU (Intel Xeon).", "Together these used 142 vCPU-hours."]}}